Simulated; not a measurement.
{"formula": "AuAlS2", "space_group": "C2", "property": "relaxed structure and formation energy", "method": {"name": "r²SCAN", "program": "dft", "known_error": "On compounds other than oxides and halides in our tests, it missed measured formation enthalpies by 0.06 eV per atom and volumes by 1.6% on average. Its competing phases and elements may have used any of our builds. Put on one zero, their energies agreed within 0.13 meV per atom in nine of ten, but about one magnetic run in fifty ended in another state."}, "notes": ["A learned potential took the relaxation's first steps, and DFT finished it. No distortion of lower symmetry was looked for, except any that an order of spins or orbitals brings, so the crystal may be unstable against one.", "The values with spin–orbit coupling rest on a further run, with no atom moved. All the others leave it out.", "The hull is built from a list of measured and predicted phases of these elements, in the same method. Most of those were relaxed by a learned potential and then loosely by DFT, which in a few left the potential's cell as it was.", "In our tests the cohesive energies of 22 transition metals missed by 0.4 eV per atom on average, and a compound carries its elements' errors in proportion.", "A label such as Al1 counts that element's sites, in the structure's order.", "The formation energy is relative to fcc Au, fcc Al and orthorhombic S₈.", "The gap in r²SCAN is typically 20 to 30% too narrow, by our tests.", "With spin–orbit coupling a gap in r²SCAN is usually too narrow, so it needn't be nearer the real one than the gap without."], "structure": {"cell": {"a": 8.61, "b": 9.415, "c": 6.199, "beta": 134.19}, "sites": [["Au", "4c", 0.2343, 0, 0.2438], ["Al", "2a", 0, 0.4849, 0], ["Al", "2b", 0, 0.2445, 0.5], ["S", "4c", 0.2, 0.3414, 0.9742], ["S", "4c", 0.2231, 0.6319, 0.4034]], "relaxed_in": "r²SCAN", "before_relaxation": {"source": "a calculated one from the Alexandria database", "space_group": "C2", "cell": {"a": 8.654, "b": 9.535, "c": 6.224, "beta": 133.73}, "sites": [["Au", "4c", 0.2348, 0, 0.2477], ["Al", "2a", 0, 0.4875, 0], ["Al", "2b", 0, 0.2458, 0.5], ["S", "4c", 0.1974, 0.3431, 0.9707], ["S", "4c", 0.2214, 0.6343, 0.4003]]}}, "values": {"formation_energy_eV_per_atom": -0.782, "energy_above_hull_meV_per_atom": 76, "cohesive_energy_eV_per_atom": 4.01, "band_gap_eV": 1.91, "gap_is_direct": false, "least_direct_gap_eV": 2.22, "density_g_per_cm3": 5.31, "volume_Å3_per_atom": 22.52, "magnetic_order": "none", "formation_energy_with_spin_orbit_eV_per_atom": -0.773, "band_gap_with_spin_orbit_eV": 1.78, "least_direct_gap_with_spin_orbit_eV": 2.06, "dimensions_of_bonding": 3, "is_polar": true, "nearest_neighbours_Å": {"Al–S": 2.27, "Au–S": 2.31}, "neighbours": {"Au": "2 S at 2.31 and 2.33 Å (162° apart), 1 Au at 2.90 Å and 1 Al at 2.91 Å", "Al1": "4 S (2 at 2.27 and 2 at 2.28 Å) [AlS₄ tetrahedron, angles 105 to 113°]", "Al2": "4 S (2 at 2.28 and 2 at 2.32 Å) and 2 Au at 2.91 Å [AlS₄, with angles of 98, 103, 124 and 134°]", "S1": "2 Al at 2.28 and 2.32 Å and 1 Au at 2.33 Å", "S2": "2 Al at 2.27 and 2.28 Å and 1 Au at 2.31 Å"}, "shortest_distances_of_other_pairs_Å": {"Al–Al": 3.84}, "lowest_mixture_of_other_formulas": [{"formula": "Al2S3", "space_group": "I4_1/amd", "share_of_atoms": 0.625, "formation_energy_eV_per_atom": -1.244, "structure_is_from": "the Materials Project"}, {"formula": "Au2S", "space_group": "Pn-3m", "share_of_atoms": 0.375, "formation_energy_eV_per_atom": -0.112, "structure_is_from": "the Materials Project"}], "energy_above_that_mixture_meV_per_atom": 38}, "notes_on_the_results": {"notes": ["Through its 4 S, each Al shares corners with 4 Al (Al–S–Al 113 to 120°). That count leaves out Au.", "The crystal lies 76 meV per atom above another structure of this formula, one from OQMD in space group R-3m. That structure has a formation energy of −0.858 eV per atom and 19.4 Å³ per atom, and is listed with 4 atoms in its primitive cell. On its own mesh of k-points, that structure's gap is 2.2 eV in r²SCAN.", "No moments survive from a start with parallel spins.", "The band gap is indirect, from the zone-boundary point k = (0, 1, 0) to Γ. The least direct gap lies at Γ. Here k is in the reciprocal axes of the conventional cell."]}, "run_times": {"relaxation_and_ground_state": ["The learned potential PET-MAD, first guess at the structure, which DFT may not use (8 atoms): 17 s on 4 vCPUs (AMD EPYC).", "r²SCAN single point, 3 runs (8 atoms): from 5 s (36 k-points) to 9 s (6×6×6 k-mesh) on 4 vCPUs (AMD EPYC), summing to 21 s.", "r²SCAN relaxation (8 atoms, 60 k-points, 6 steps): 9 s on 4 vCPUs (AMD EPYC).", "r²SCAN single point with band energies, 2 runs (8 atoms, 60 k-points): 5 s (bands at 10 k-points) and 12 s (bands at 119 k-points) on 4 vCPUs (AMD EPYC).", "r²SCAN+SOC single point with band energies (8 atoms, 36 k-points, bands at 11 k-points): 11 s on 4 vCPUs (AMD EPYC).", "r²SCAN+SOC single point with band energies (8 atoms, 36 k-points, with a search for the band edges over many further k-points): 6 s on 16 vCPUs (Intel Xeon).", "Together these used 6.6 vCPU-minutes."]}}